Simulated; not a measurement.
{"formula": "CsAsH2", "space_group": "Pmmn", "property": "refractive index and optical absorption", "method": {"name": "r²SCAN+rVV10 by independent particles, moved to HSE06's gap, without excitons, local fields, phonons or spin–orbit coupling", "program": "dft", "known_error": "In our tests on 54 crystals with direct gaps over 1.2 eV, it missed the refractive index measured below the gap by 3% on average, while Abbe numbers were about a quarter too high, and absorption near the edge was often only half the measured."}, "notes": ["The onsets share the error of HSE06's gap. In our tests on 150 semiconductors to which it gave 1 to 4 eV, HSE06 missed the measured gap by 0.3 eV on average, and was up to about 1 eV too narrow in ionic ones.", "The remaining notes are on the crystal's structure and ground state.", "The gap in r²SCAN+rVV10 is typically 20 to 30% too narrow, by our tests."], "structure": {"origin_choice": 2, "cell": {"a": 4.736, "b": 5.998, "c": 7.658}, "sites": [["Cs", "2a", 0.25, 0.25, 0.2453], ["As", "2a", 0.25, 0.25, 0.7644], ["H", "4f", 0.0182, 0.25, 0.6259]], "relaxed_in": "r²SCAN+rVV10", "starting_structure": "a calculated one from the Alexandria database"}, "values": {"refractive_index_at_long_wavelengths": 1.82, "electronic_permittivity": 3.32, "refractive_index_at_589_nm": 1.92, "refractive_index_at_589_nm_by_polarisation": {"along a": 1.83, "along b": 2.01, "along c": 1.91}, "birefringence_at_long_wavelengths": 0.099, "birefringence_at_589_nm": 0.181, "abbe_number": null, "onset_of_direct_absorption_at_1_per_μm_eV": 2.58, "onset_above_band_gap_eV": 0.05, "onset_of_direct_absorption_at_10_per_μm_eV": 3.76, "direct_absorption_at_589_nm_per_μm": 0, "efficiency_of_an_ideal_solar_cell_0.5_μm_thick_by_direct_absorption_percent": 10.7}, "ground_state": {"method": "r²SCAN+rVV10", "program": "dft", "energy_above_hull_meV_per_atom": 24, "magnetic_order": "none"}, "notes_on_the_results": {"notes": ["Every transition is moved up by 0.51 eV, which makes the least direct gap 2.55 eV, as in HSE06. The band gap in HSE06 is 2.53 eV, and without phonons nothing is absorbed between the two.", "The transition across r²SCAN+rVV10's least direct gap, at Γ, is allowed: its Kane energy 2|p|²/m is 1.76 eV, as a mean over polarisations (0.00 along a, 5.3 along b and 0.00 along c).", "Some polarisation reaches 1 per μm at 2.56 eV, and at 3.21 eV all of them do, a spread of 0.66 eV. By axis, it is first reached at 3.21 eV along a, 2.56 eV along b and 2.58 eV along c.", "Up to 10 eV, the mean ε₂, smoothed by 0.1 eV, has a peak of 4.1 at 6.3 eV.", "The mean index rises by 0.1628 from 656 to 486 nm, for an Abbe number of 5.7, which doesn't count, since the crystal absorbs at or near those wavelengths.", "Sunlight (AM1.5G) offers 5.8 mA/cm² above the band gap of 2.53 eV, of which a film 500 nm thick on a mirror, with no reflection at its front, absorbs 5.2. With only the radiative loss of a perfect absorber with that gap, a film's efficiency would be 10.7%.", "The remaining notes are on the crystal's structure and ground state.", "The crystal's relaxation began in space group Pnma with 16 atoms in the primitive cell, and ended within 0.03 Å of the higher symmetry of space group Pmmn.", "The crystal lies 24 meV per atom above another structure of this formula, one from our own calculations in space group Amm2."]}, "run_times": {"this_property": ["HSE06 single point with band energies (8 atoms, 54 k-points, bands at 4 k-points): 10 s on 16 vCPUs (Intel Xeon).", "r²SCAN+rVV10 single point with independent-particle optics (8 atoms, 72 k-points, 36-point k-mesh for the optics, 66 bands, k·p interpolation between the k-points): 39 s on 4 vCPUs (Intel Xeon).", "r²SCAN+rVV10 single point with independent-particle optics (8 atoms, 72 k-points, 1 k-point for the optics, 15 empty bands): 18 s on 4 vCPUs (Intel Xeon).", "Together these used 6.5 vCPU-minutes."]}}